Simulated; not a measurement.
{"formula": "Co3CuAl4", "space_group": "P4/mmm", "property": "relaxed structure and formation energy", "method": {"name": "r²SCAN", "program": "dft", "known_error": "On magnetic metals in our tests, it missed measured formation enthalpies by 0.08 eV per atom and volumes by 2% on average. Its competing phases and elements may have used one too. Put on one zero, their energies agreed within 0.13 meV per atom in nine of ten, but about one magnetic run in fifty ended in another state."}, "notes": ["A learned potential took the relaxation's first steps, and DFT finished it. No distortion of lower symmetry was looked for, except any that an order of spins or orbitals brings, so the crystal may be unstable against one.", "The hull is built from a list of measured and predicted phases of these elements, in the same method. Most of those were relaxed by a learned potential and then loosely by DFT, which in a few left the potential's cell as it was.", "In our tests the cohesive energies of 22 transition metals missed by 0.4 eV per atom on average, and a compound carries its elements' errors in proportion.", "The states at the Fermi level are averaged over about 0.1 eV.", "A label such as Co1 counts that element's sites, in the structure's order.", "The formation energy is relative to ferromagnetic fcc Co (lower in r²SCAN than its usual form), fcc Cu and fcc Al.", "Our list of phases has no other structure of this formula, so none was compared.", "r²SCAN puts the magnetic metals Cr, Fe and Co too low in energy beside many of their compounds, so one that has been made can seem unstable, most of all where that element is among its competing phases. In our tests, the formation energies of CoSb, Co₂P, Zr₂Co, HfCo₂, FeGe, FeSi and Cr₃Si lay about 0.1 to 0.2 eV per atom above measured ones, but those of Pt's alloys with Cr or Fe (CrPt₃, FePt, FePt₃ and Fe₃Pt) lay about as far below.", "r²SCAN can give a metal moments that are too large, or that the real one lacks, and can choose the wrong order."], "caution": "Some of these results are doubtful; see the notes after them.", "structure": {"cell": {"a": 2.841, "c": 11.66}, "sites": [["Co", "1a", 0, 0, 0], ["Co", "2g", 0, 0, 0.2448], ["Cu", "1b", 0, 0, 0.5], ["Al", "2h", 0.5, 0.5, 0.1215], ["Al", "2h", 0.5, 0.5, 0.3637]], "relaxed_in": "r²SCAN", "before_relaxation": {"source": "a calculated one from the Alexandria database", "space_group": "P4/mmm", "cell": {"a": 2.853, "c": 11.817}, "sites": [["Co", "1a", 0, 0, 0], ["Co", "2g", 0, 0, 0.2435], ["Cu", "1b", 0, 0, 0.5], ["Al", "2h", 0.5, 0.5, 0.1215], ["Al", "2h", 0.5, 0.5, 0.3633]]}}, "values": {"formation_energy_eV_per_atom": -0.465, "energy_above_hull_meV_per_atom": 5, "cohesive_energy_eV_per_atom": 4.52, "band_gap_eV": 0.0, "states_at_fermi_level_per_eV_per_atom": 0.23, "unenhanced_sommerfeld_coefficient_mJ_per_K2_per_mol_of_atoms": 0.55, "density_g_per_cm3": 6.14, "volume_Å3_per_atom": 11.77, "magnetic_order": "antiferromagnetic", "kind_of_order_is_decided_in_this_method": true, "net_moment_μB_per_formula_unit": 0.0, "dimensions_of_bonding": 3, "is_polar": false, "nearest_neighbours_Å": {"Co–Al": 2.44, "Cu–Al": 2.56}, "neighbours": {"Co1": "8 Al at 2.46 Å and 6 Co (4 at 2.84 and 2 at 2.86 Å)", "Co2": "8 Al (4 at 2.44 and 4 at 2.47 Å) and 5 Co (4 at 2.84 and 1 at 2.86 Å)", "Cu": "8 Al at 2.56 Å and 4 Cu at 2.84 Å", "Al1": "8 Co (4 at 2.46 and 4 at 2.47 Å) and 6 Al (1 at 2.82, 1 at 2.83 and 4 at 2.84 Å)", "Al2": "4 Co at 2.44 Å, 4 Cu at 2.56 Å and 5 Al (1 at 2.82 and 4 at 2.84 Å)"}, "shortest_distances_of_other_pairs_Å": {"Co–Cu": 2.98}, "lowest_mixture_of_other_formulas": [{"formula": "CoAl", "space_group": "Pm-3m", "share_of_atoms": 0.5, "formation_energy_eV_per_atom": -0.537, "structure_is_from": "the Materials Project"}, {"formula": "CoCuAl2", "space_group": "P4/mmm", "share_of_atoms": 0.5, "formation_energy_eV_per_atom": -0.402, "structure_is_from": "Alexandria"}], "energy_above_that_mixture_meV_per_atom": 5}, "notes_on_the_results": {"notes": ["The relaxed crystal is itself among the listed phases, one from Alexandria.", "In its magnetic order, a distortion strains the crystal by up to 1.0%, which is averaged out in the structure that is given.", "Its electrons could fill whole bands, but these overlap the next by at least 0.97 eV."]}, "run_times": {"relaxation_and_ground_state": ["The learned potential PET-OMat, first guess at the structure, which DFT may not use (8 atoms): 12 s on 4 vCPUs (Intel Xeon).", "r²SCAN single point, 9 runs: from 10 s (8 atoms, 484 k-points, light settings) to 48 s (8 atoms, 1,152 k-points, spin-polarised) on 4 vCPUs (AMD EPYC), summing to 3.9 min.", "r²SCAN single point, 9 runs (16 atoms, spin-polarised): from 12 s (256 k-points, light settings) to 28 s (576 k-points) on 16 vCPUs (AMD EPYC), summing to 2.6 min.", "r²SCAN relaxation, 3 runs (spin-polarised): from 18 s (8 atoms, 392 k-points, 7 steps) to 27 s (16 atoms, 200 k-points, 5 steps) on 16 vCPUs (AMD EPYC), summing to 65 s.", "r²SCAN single point, 4 runs (16 atoms, 256 k-points, spin-polarised, light settings): 68 s to 1.9 min each on 4 vCPUs (AMD EPYC), summing to 6.1 min.", "r²SCAN relaxation (16 atoms, 243 k-points, spin-polarised, 7 steps): 2.1 min on 16 vCPUs (AMD EPYC).", "r²SCAN single point with band energies (16 atoms, 576 k-points, bands at 190 k-points, spin-polarised): 71 s on 16 vCPUs (AMD EPYC).", "Together these used 2.5 vCPU-hours."]}}